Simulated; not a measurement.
{"formula": "Ba2MgC6O6N6", "space_group": "R-3", "property": "dielectric response", "method": {"name": "r²SCAN perturbation theory, at 0 K", "program": "dft", "known_error": "In our tests against measurements, in r²SCAN, electronic permittivities of main-group and closed-shell compounds were typically 4% too high (65 crystals), and static ones under 20 were 4% off (85, mostly measured at room temperature)."}, "notes": ["The indices and the reflectance, at normal incidence, hold well below the gap and above the vibrations, and the polarisability is by Clausius and Mossotti's relation. A single permittivity is a mean over directions, and the single index and the reflectance follow from the mean electronic permittivity. The principal indices are listed lowest first, and the birefringence is their spread.", "Tensors have x along a and y in the plane of a and b, and a Born tensor is that of the atom at its site's listed position, with a row for each direction of the field.", "The listed frequencies are harmonic, at Γ and transverse, with each degenerate set given once. Stability away from Γ wasn't calculated.", "The remaining notes are on the crystal's structure and ground state.", "The gap in r²SCAN is typically 20 to 30% too narrow, by our tests."], "values": {"static_permittivity": 8.1, "electronic_permittivity": 3.31, "ionic_permittivity": 4.79, "refractive_index": 1.82, "principal_refractive_indices": [1.608, 1.915, 1.915], "birefringence": 0.306, "reflectance_below_the_gap": 0.084, "electronic_polarisability_Å3_per_formula_unit": 24.8, "static_permittivity_tensor": [[8.68, 0, 0], [0, 8.68, 0], [0, 0, 6.93]], "electronic_permittivity_tensor": [[3.67, 0, 0], [0, 3.67, 0], [0, 0, 2.59]], "born_charges_e": [{"site": "Ba", "mean": 2.8, "tensor": [[2.95, 0.05, 0], [-0.05, 2.95, 0], [0, 0, 2.5]]}, {"site": "Mg", "mean": 2.59, "tensor": [[2.75, -0.45, 0], [0.45, 2.75, 0], [0, 0, 2.26]]}, {"site": "C", "mean": 1.91, "tensor": [[2.26, -0.47, 0.02], [-0.41, 3.04, 0.02], [0.03, -0.04, 0.44]]}, {"site": "O", "mean": -1.77, "tensor": [[-2.87, 0.55, 0.08], [0.37, -1.38, -0.02], [0.04, 0.02, -1.06]]}, {"site": "N", "mean": -1.51, "tensor": [[-2.33, -0.41, 0.02], [-0.4, -1.61, 0.02], [-0.02, -0.02, -0.59]]}], "infrared_active_frequencies_cm-1": [113, 132, 180, 192, 259, 266, 294, 353, 482, 617, 725, 755, 809, 831, 998, 1140, 1251, 1429, 1483, 1548], "permittivity_that_each_adds": [1.19, 1.45, 0.32, 0.01, 0.2, 0.0, 0.85, 0.22, 0.04, 0.02, 0.0, 0.0, 0.0, 0.03, 0.0, 0.05, 0.0, 0.18, 0.23, 0.0], "other_optical_frequencies_cm-1": [85, 90, 157, 185, 193, 228, 277, 337, 482, 617, 726, 751, 801, 849, 1001, 1141, 1250, 1410, 1486, 1569], "highest_polar_longitudinal_frequency_cm-1": 1589}, "structure": {"cell": {"a": 6.986, "c": 16.975}, "sites": [["Ba", "6c", 0, 0, 0.216], ["Mg", "3a", 0, 0, 0], ["C", "18f", 0.0583, 0.2121, 0.5896], ["O", "18f", 0.0265, 0.7772, 0.0778], ["N", "18f", 0.0595, 0.219, 0.4101]], "relaxed_in": "r²SCAN", "starting_structure": "a measured one from the Crystallography Open Database"}, "ground_state": {"method": "r²SCAN", "program": "dft", "energy_above_hull_meV_per_atom": 2, "magnetic_order": "none"}, "notes_on_the_results": {"notes": ["Of the 4.79 that the ions add to the mean permittivity, 1.45 comes from the vibration at 132 cm⁻¹ (kinetic energy 47% Ba, 18% O, 15% N and 11% C), 1.19 from that at 113 cm⁻¹ (48% Ba, 23% N, 16% C and 12% O) and 0.85 from that at 294 cm⁻¹ (75% Mg and 14% O). The polar vibrations' mean frequency, weighted by what each adds and taken over inverse squares, is 154 cm⁻¹.", "The lowest optical vibration's kinetic energy is 100% Ba, and the highest one's 78% C and 22% O.", "The structure's symmetry forbids piezoelectricity."]}, "run_times": {"this_property": ["r²SCAN DFPT Γ-point phonons, permittivity and Born charges with their ground state (21 atoms, 50 k-points, 50-point k-mesh for the density and further k-points of its own for the field's response): 28 s on 16 vCPUs (AMD EPYC)."]}}